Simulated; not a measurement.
{"series": "Capture at the levels of Mn_Ga–P_N in wurtzite GaN", "what_changes": "the charge", "about": "These values are gathered from the members' own records, and the series may have further members that aren't given here. A pair of members is compared in the methods that have both. The methods disagree on it if two put it in opposite orders, each by more than any stated margin, and it's otherwise too close to tell if one is within that margin. Signs are counted likewise. A percentage is null where the mean size is within the margin. Agreement between methods doesn't show that they're right.", "quantities": [{"quantity": "the level above the valence band, in eV", "methods_and_checks": ["DFT, in supercells of 120 to 224 sites, with the screened hybrid HSE06, r²SCAN with 1/ε∞ of exact exchange (DD-r²SCAN), the middle-range hybrid HISS and plain r²SCAN. Each has its own band edges and its own curves, along the line between the two charges' minima. A small v is a vacancy. HSE06's levels passed their lab check, missing 55 measured ones, mostly in Si, Ge and GaN, by 0.13 eV on average (10% of the gap), while HISS's and r²SCAN's failed it. HSE06's differences within a host missed by 0.14 eV, nearly their own mean size, its only three in oxides were about 0.4 eV too shallow, and no gate oxide or silicon nitride was checked."], "members": [{"member": "(+2/+1)", "HSE06": 0.45, "DD-r²SCAN": 0.57, "HISS": 0.44, "r²SCAN": 0.38}, {"member": "(+1/0)", "HSE06": 1.08, "DD-r²SCAN": 1.24, "HISS": 1.12, "r²SCAN": 0.99}, {"member": "(0/-1)", "note": "Its own record has further notes.", "HSE06": 2.32, "HISS": 2.48, "r²SCAN": 2.06}]}, {"quantity": "the mean of the two charges' relaxation energies, in eV", "methods_and_checks": ["DFT, in supercells of 120 to 224 sites, with the screened hybrid HSE06, r²SCAN with 1/ε∞ of exact exchange (DD-r²SCAN), the middle-range hybrid HISS and plain r²SCAN. Each has its own band edges and its own curves, along the line between the two charges' minima. A small v is a vacancy. These missed their lab check: 20 in HSE06, mostly in GaN, were too large by 0.17 eV on average (53% of their mean), as an offset and not a factor, though changes within a host were good to 28%."], "members": [{"member": "(+2/+1)", "HSE06": 0.65, "DD-r²SCAN": 0.63, "HISS": 0.69, "r²SCAN": 0.56}, {"member": "(+1/0)", "HSE06": 0.63, "DD-r²SCAN": 0.62, "HISS": 0.66, "r²SCAN": 0.56}, {"member": "(0/-1)", "note": "Its own record has further notes.", "HSE06": 0.51, "DD-r²SCAN": 0.51, "HISS": 0.54}]}, {"quantity": "the classical barrier to capturing an electron, in eV, where the level is in the gap and the curves give one under 2.5", "methods_and_checks": ["DFT, in supercells of 120 to 224 sites, with the screened hybrid HSE06, r²SCAN with 1/ε∞ of exact exchange (DD-r²SCAN), the middle-range hybrid HISS and plain r²SCAN. Each has its own band edges and its own curves, along the line between the two charges' minima. A small v is a vacancy. These missed their lab check: half of 16 in HSE06 were 0.12 to 2.3 eV where the measured activation energy is under 0.09, so a high one doesn't show that the real capture is slow."], "members": [{"member": "(+2/+1)", "note": "HSE06's, DD-r²SCAN's and r²SCAN's rest on an extended curve."}, {"member": "(+1/0)", "note": "HSE06's, DD-r²SCAN's, HISS's and r²SCAN's rest on an extended curve."}, {"member": "(0/-1)", "note": "Its own record has further notes.", "HSE06": 0.07, "r²SCAN": 0.01}]}, {"quantity": "the classical barrier to capturing a hole, in eV, where the level is in the gap and the curves give one under 2.5", "methods_and_checks": ["DFT, in supercells of 120 to 224 sites, with the screened hybrid HSE06, r²SCAN with 1/ε∞ of exact exchange (DD-r²SCAN), the middle-range hybrid HISS and plain r²SCAN. Each has its own band edges and its own curves, along the line between the two charges' minima. A small v is a vacancy. These missed their lab check: half of 16 in HSE06 were 0.12 to 2.3 eV where the measured activation energy is under 0.09, so a high one doesn't show that the real capture is slow."], "members": [{"member": "(+2/+1)", "HSE06": 0.01, "DD-r²SCAN": 0.0, "HISS": 0.01, "r²SCAN": 0.01}, {"member": "(+1/0)", "note": "HSE06's, DD-r²SCAN's, HISS's and r²SCAN's rest on an extended curve."}, {"member": "(0/-1)", "note": "Its own record has further notes."}]}]}